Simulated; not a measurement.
{"formula": "CuBSe2", "space_group": "C2/m", "property": "phonon spectrum", "method": {"name": "harmonic phonons by finite displacements in r²SCAN", "program": "The DFT code for the forces and phonopy 4.13 for the interpolation, with our own scripts for the force constants and sums", "known_error": "In our tests on crystals that r²SCAN makes metals without moments, the entropy at 298 K was typically 2% from the measured one and at worst 13% too low (13 crystals), the highest optical frequency at Γ, without any longitudinal shift, typically 4% and at worst 14% (14), and the zone's boundary wasn't tested."}, "notes": ["The force constants are from frozen waves at 6 distinct wavevectors, on a superlattice that is at least 8 Å across. The softest waves were calculated again with more k-points.", "The electrons are smeared by 0.15 eV, which weakens any anomaly that comes from the Fermi surface.", "On a superlattice under 10 Å across the displacements may be off by 5% or more, since it has few of the long waves on which they rest.", "The sums over the modes are given whether or not the crystal survives to each temperature, and leave out anharmonicity, thermal expansion and the electrons' part.", "The k-points can move a metal's low modes far: in our tests a denser mesh raised one by half in one metal, and made a large imaginary one real in another.", "An instability that the Fermi surface causes between the calculated wavevectors could be missed, as could a weak one to a uniform strain.", "The Debye temperature is that of a Debye spectrum with the same mean frequency, and can lie far from the usual one, which rests on the sound waves.", "The dispersion's lines are in the reciprocal axes of the conventional cell, and run from Γ up to the wave that doubles the primitive cell. A point with * is interpolated, which is least sure for the lowest branches, and can make a real mode imaginary. On a superlattice under 10 Å across, a low mode with * can be off by half or more, as one was in our test of HfVGe.", "Wavevectors q are in the reciprocal axes of the conventional cell.", "The remaining notes are on the crystal's structure and ground state.", "r²SCAN puts Cu's and Ag's filled d levels too high, so such a compound's gap is typically 0.6 to 1.1 eV too narrow, and can close."], "structure": {"cell": {"a": 10.091, "b": 7.264, "c": 4.068, "beta": 95.25}, "sites": [["Cu", "4e", 0.25, 0.25, 0], ["B", "4i", 0.0398, 0, 0.3288], ["Se", "4g", 0, 0.2218, 0], ["Se", "4i", 0.2452, 0, 0.3774]], "relaxed_in": "r²SCAN", "starting_structure": "a calculated one from the Alexandria database"}, "values": {"has_imaginary_modes": false, "highest_frequency_cm-1": 1031, "optical_frequencies_at_gamma_cm-1": [43, 81, 86, 95, 97, 129, 166, 166, 168, 173, 200, 210, 224, 244, 246, 461, 508, 521, 550, 622, 1030], "frequencies_at_zone_boundary_cm-1": {"q = (1, 0, 0)": [27, 52, 58, 69, 82, 86, 98, 119, 121, 162, 176, 177, 177, 186, 194, 221, 245, 251, 458, 502, 525, 547, 634, 1031], "q = (1/2, 1/2, 0)": [35, 45, 61, 71, 72, 90, 102, 115, 144, 152, 165, 174, 178, 187, 200, 221, 250, 252, 460, 508, 524, 549, 624, 1030], "q = (1/2, 1/2, 1/2)": [42, 56, 57, 66, 100, 102, 120, 133, 148, 160, 165, 168, 180, 185, 202, 210, 248, 250, 481, 524, 561, 572, 582, 1017], "q = (0, 0, 1/2)": [42, 56, 69, 93, 96, 113, 120, 121, 138, 150, 166, 168, 170, 177, 198, 217, 253, 255, 479, 522, 556, 577, 578, 1017], "q = (1, 0, 1/2)": [44, 55, 55, 84, 97, 100, 114, 131, 140, 155, 157, 159, 169, 193, 201, 204, 252, 258, 481, 522, 567, 570, 580, 1018]}, "dispersion_cm-1": {"(ζ, 0, 0)": {"ζ = 0": [0, 0, 0, 43, 81, 85, 95, 97, 129, 165, 166, 168, 173, 200, 210, 224, 244, 246, 461, 508, 521, 550, 622, 1030], "ζ = 1/4*": [19, 20, 32, 41, 78, 80, 94, 111, 129, 162, 165, 171, 175, 199, 207, 224, 244, 247, 460, 507, 522, 549, 624, 1030], "ζ = 1/2*": [35, 38, 38, 61, 75, 78, 91, 124, 127, 161, 164, 175, 176, 197, 198, 223, 244, 249, 459, 505, 523, 548, 628, 1031], "ζ = 3/4*": [30, 48, 51, 71, 78, 83, 92, 123, 123, 163, 168, 177, 178, 190, 194, 221, 245, 251, 459, 503, 524, 547, 632, 1031], "ζ = 1": [27, 52, 58, 69, 82, 86, 98, 119, 121, 162, 176, 177, 177, 186, 194, 221, 245, 251, 458, 502, 525, 547, 634, 1031]}, "(0, ζ, 0)": {"ζ = 0": [0, 0, 0, 43, 81, 85, 95, 97, 129, 165, 166, 168, 173, 200, 210, 224, 244, 246, 461, 508, 521, 550, 622, 1030], "ζ = 1/4*": [18, 36, 38, 52, 81, 92, 95, 98, 133, 164, 166, 169, 174, 193, 209, 223, 248, 248, 460, 509, 522, 550, 621, 1030], "ζ = 1/2*": [32, 59, 63, 69, 77, 86, 95, 107, 147, 154, 165, 174, 177, 183, 205, 221, 250, 253, 460, 509, 524, 550, 624, 1030], "ζ = 3/4*": [35, 56, 67, 68, 81, 87, 92, 112, 137, 160, 169, 177, 178, 184, 197, 221, 248, 253, 459, 505, 525, 548, 630, 1031], "ζ = 1": [27, 52, 58, 69, 82, 86, 98, 119, 121, 162, 176, 177, 177, 186, 194, 221, 245, 251, 458, 502, 525, 547, 634, 1031]}, "(0, 0, ζ)": {"ζ = 0": [0, 0, 0, 43, 81, 85, 95, 97, 129, 165, 166, 168, 173, 200, 210, 224, 244, 246, 461, 508, 521, 550, 622, 1030], "ζ = 1/8*": [16, 23, 38, 48, 84, 91, 99, 102, 134, 162, 163, 167, 174, 196, 210, 222, 245, 248, 469, 496, 537, 548, 619, 1028], "ζ = 1/4*": [28, 43, 59, 63, 91, 101, 102, 124, 143, 153, 156, 167, 174, 186, 210, 217, 248, 251, 485, 490, 545, 557, 609, 1024], "ζ = 3/8*": [38, 55, 65, 80, 102, 106, 110, 133, 142, 146, 161, 167, 175, 175, 203, 216, 251, 254, 481, 514, 546, 572, 593, 1019], "ζ = 1/2": [42, 56, 69, 93, 96, 113, 120, 121, 138, 150, 166, 168, 170, 177, 198, 217, 253, 255, 479, 522, 556, 577, 578, 1017]}}, "density_of_states": {"bin_width_cm-1": 100, "percent_of_modes": [24, 36, 16, 0, 6, 12, 3, 0, 0, 0, 4]}, "mean_frequency_cm-1": 261, "mean_frequency_by_element_cm-1": {"Cu": 137, "B": 598, "Se": 154}, "debye_temperature_of_the_mean_frequency_K": 500, "widest_gap_cm-1": 383, "branch_groups": [{"branches": 16, "range_cm-1": [0, 224], "kinetic_energy_percent": {"Se": 69, "Cu": 29}}, {"branches": 2, "range_cm-1": [244, 258], "kinetic_energy_percent": {"Cu": 69, "Se": 31}}, {"branches": 5, "range_cm-1": [458, 634], "kinetic_energy_percent": {"B": 94}}, {"branches": 1, "range_cm-1": [1017, 1031], "kinetic_energy_percent": {"B": 100}}], "zero_point_energy_meV_per_atom": 48.5, "vibrational_free_energy_meV_per_atom": {"50 K": 48, "100 K": 44, "200 K": 26, "298 K": -1, "600 K": -123, "1000 K": -342}, "vibrational_entropy_J_per_K_mol_atoms": {"50 K": 4.2, "100 K": 11.2, "200 K": 22.4, "298 K": 30.4, "600 K": 46.2, "1000 K": 58.5}, "isochoric_heat_capacity_J_per_K_mol_atoms": {"50 K": 7.0, "100 K": 13.3, "200 K": 18.7, "298 K": 21.1, "600 K": 23.7, "1000 K": 24.4}, "isochoric_specific_heat_at_298_K_J_per_g_K": 0.363, "mean_on_site_force_constant_N_per_m": {"Cu": 93, "B": 258, "Se": 142}, "rms_displacement_along_one_axis_at_298_K_Å": {"Cu": 0.144, "B": 0.097, "Se": 0.101}, "rms_displacement_along_one_axis_at_0_K_Å": {"Cu": 0.054, "B": 0.059, "Se": 0.043}, "rms_displacement_by_axis_at_298_K_Å": {"Cu": {"a": 0.096, "b": 0.151, "c": 0.174}, "B": {"a": 0.092, "b": 0.109, "c": 0.089}, "Se": {"a": 0.093, "b": 0.103, "c": 0.106}}}, "ground_state": {"method": "r²SCAN", "program": "dft", "energy_above_hull_meV_per_atom": 99, "magnetic_order": "none"}, "notes_on_the_results": {"notes": ["The zone's boundary is listed only where a wave doubles the cell. The softest mode there has 91% of its kinetic energy on Cu. Cu moves furthest.", "The remaining notes are on the crystal's structure and ground state.", "Another structure of this formula, one from the Materials Project in space group I-42d, lies 57 meV per atom below the crystal."]}, "run_times": {"this_property": ["r²SCAN single point, 77 runs: from 12 s (8 atoms, 640 k-points) to 2.3 min (16 atoms, 768 k-points) on 16 vCPUs, summing to 58 min.", "phonopy, phonon spectrum and thermal properties from given force constants (8 atoms): 2 s on 4 vCPUs (AMD EPYC).", "phonopy, phonon density of states from given force constants (8 atoms): 2 s on 4 vCPUs (AMD EPYC).", "phonopy, phonon dispersion from given force constants (8 atoms): 2 s on 4 vCPUs (AMD EPYC).", "Together these used 15 vCPU-hours."]}}